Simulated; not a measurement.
{"formula": "CoCr2Se4", "space_group": "Fd-3m", "property": "magnetic ground state among collinear orders", "method": {"name": "r²SCAN", "program": "dft", "known_error": "On insulators without a U in our tests, it told rightly whether a magnet has a net moment or is an antiferromagnet in 124 of 135, missed measured ordered moments by 0.4 μB on average, and gave an order to 9 of 22 that really have none. Its competing phases and elements may have used any of our builds. Put on one zero, their energies agreed within 0.13 meV per atom in nine of ten, but about one magnetic run in fifty ended in another state."}, "notes": ["The moments are spins alone, and a site's is that within a sphere whose radius is about 0.4 of its atom's shortest bond.", "r²SCAN's large moments can open a gap in a chalcogenide or pnictide of Fe, Co or Ni that is really a metal, as FeSe is, though a real gap may also be over twice as wide."], "caution": "Some of these results are doubtful; see the notes after them.", "structure": {"origin_choice": 2, "cell": {"a": 10.451}, "sites": [["Co", "8a", 0.125, 0.125, 0.125], ["Cr", "16d", 0.5, 0.5, 0.5], ["Se", "32e", 0.2581, 0.2581, 0.2581]], "relaxed_in": "r²SCAN", "starting_structure": "a calculated one from the Alexandria database"}, "values": {"magnetic_order": "ferrimagnetic", "kind_of_order_is_decided_in_this_method": true, "net_moment_μB_per_formula_unit": 3.0, "magnetisation_T": 0.25, "site_moments_μB": {"Co": -2.35, "Cr": 2.83, "Se": -0.12}, "list_of_orders": [{"order": "the ground state's order (spins opposed in none of the Cr–Cr pairs at 3.71 Å and all of the Co–Cr pairs at 4.35 Å)", "energy_meV_per_magnetic_atom": -35}, {"order": "spins opposed in none of the Cr–Cr pairs at 3.71 Å and half of the Co–Cr pairs at 4.35 Å", "energy_meV_per_magnetic_atom": -30}, {"order": "spins opposed in half of the Cr–Cr pairs at 3.71 Å and half of the Co–Cr pairs at 4.35 Å", "energy_meV_per_magnetic_atom": -9.4}, {"order": "parallel spins", "energy_meV_per_magnetic_atom": 0}]}, "ground_state": {"method": "r²SCAN", "program": "dft", "energy_above_hull_meV_per_atom": 0}, "notes_on_the_results": {"notes": ["By their coarse meshes of k-points, the list's energies can be several meV off.", "Spins are parallel out to 3.70 Å, and opposed in all of the Co–Cr pairs at 4.33 Å and in none of the Co–Co pairs at 4.53 Å.", "This is the lowest state found from ten collinear starts. The list's distances and energies, per Co or Cr atom, are from rougher runs with fewer k-points, on the structure relaxed from parallel spins. With the two compared states relaxed and with the full k-points, this state lies 38 meV per Co or Cr atom below parallel spins. The list leaves out further states, from −7.9 up."]}}